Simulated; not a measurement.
{"formula": "V2Ni8Ge", "space_group": "C2/m", "property": "magnetic ground state among collinear orders", "method": {"name": "r²SCAN", "program": "dft", "known_error": "On metals of V to Ni other than oxides and halides in our tests, it told rightly whether a magnet has a net moment or is an antiferromagnet in 82 of 96, made strong magnets' net moments 14% too large on average, and gave moments to 13 of 22 that have no magnetic order. Its competing phases and elements may have used any of our builds. Put on one zero, their energies agreed within 0.13 meV per atom in nine of ten, but about one magnetic run in fifty ended in another state."}, "values": {"magnetic_order": "none", "kind_of_order_is_decided_in_this_method": true, "net_moment_μB_per_formula_unit": 0.0}, "structure": {"cell": {"a": 12.686, "b": 3.547, "c": 5.651, "beta": 106.32}, "sites": [["V", "4i", 0.2798, 0, 0.3459], ["Ni", "4i", 0.0935, 0, 0.455], ["Ni", "4i", 0.1808, 0, 0.9104], ["Ni", "4i", 0.3559, 0, 0.8077], ["Ni", "4i", 0.4571, 0, 0.2721], ["Ge", "2a", 0, 0, 0]], "relaxed_in": "r²SCAN", "starting_structure": "a calculated one from the Alexandria database"}, "ground_state": {"method": "r²SCAN", "program": "dft", "energy_above_hull_meV_per_atom": 74}, "notes_on_the_results": {"notes": ["No lower state came from starting with parallel or opposed spins. The first, coarse run had moments, which died in the relaxation."]}}